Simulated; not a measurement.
{"formula": "AuCl", "space_group": "I4_1/amd", "property": "point defect", "of": {"defect": "Se on Cl's site"}, "method": {"name": "HSE06 supercell at one k-point, with the atoms held where r²SCAN+rVV10 left them after a search in PBEsol, and corrected for its size", "program": "VASP 6.6.1, with our DFT code for the band gap and the permittivities, and pydefect 0.10.1 for the correction"}, "notes": ["Charges from +1 to −1 were calculated, in a supercell of 48 atoms whose images lie 10.9 Å apart. There, at one mean-value k-point, away from Γ, VASP relaxed nine defect structures with PBEsol, and then, with r²SCAN+rVV10, the best at each charge that the defect held. A relaxation stops, often at its first step in the second functional, once it is predicted to gain under 4 meV more in the first or 8 meV in the second, and that gain is counted. One that runs out of steps may have up to 50 meV left. The size correction (after Kumagai and Oba) uses a static permittivity of 5.6 to 5.7 by axis.", "Only the nearest neighbours are listed, so longer bonds may be left out.", "The remaining notes are on the crystal's structure and ground state.", "In our tests on compounds of Rh, Ir, Pd, Pt or Au with oxygen or a halogen, the gap in r²SCAN+rVV10 was typically 30 to 50% narrower than HSE06's, which may itself be too wide.", "With spin–orbit coupling a gap in r²SCAN+rVV10 is usually too narrow, so it needn't be nearer the real one than the gap without."], "structure": {"origin_choice": 2, "cell": {"a": 6.723, "c": 8.588}, "sites": [["Au", "8c", 0, 0, 0], ["Cl", "8e", 0, 0.25, 0.1844]], "relaxed_in": "r²SCAN+rVV10", "starting_structure": "a calculated one from the Materials Project"}, "values": {"host_band_gap_eV": 2.15, "stable_charges": [0, -1], "transition_levels": [{"charges": "0/-1", "above_valence_band_eV": 1.15, "below_conduction_band_eV": 1.0}]}, "ground_state": {"method": "r²SCAN+rVV10", "program": "our DFT code", "energy_above_hull_meV_per_atom": 9, "magnetic_order": "none"}, "notes_on_the_results": {"notes": ["VASP then ran HSE06 on two of the defect's structures and on the perfect cell, with the atoms held. Those are the states that were stable in r²SCAN or might become so, and the hybrid hasn't tested any other charge. The valence-band top is the perfect cell's highest level, moved by r²SCAN's step from its k-point to the true top, and the gap of 2.1 eV is HSE06's by our DFT code. These values leave out spin–orbit coupling, which narrows the ground state's gap by 0.36 eV.", "As the Fermi level rises through the gap, the defect's charge goes from 0 to −1. (0/−1) lies 1.15 eV above the valence-band top and 1.00 eV below the conduction-band bottom. No positive state was found to be stable in the gap.", "Counting from the valence-band top, the study from r²SCAN+rVV10's energies, in the same gap, has (0/−1) at 1.12 eV.", "At a charge of −1, it has 2 Au at 2.38 Å, where Cl had 2 Au at 2.31 Å. At a charge of 0, with one unpaired electron and 68% of the atoms' spin on one Se, it has 2 Au at 2.34 Å, where Cl had 2 Au at 2.31 Å."], "on_the_method": {"known_error": "Only two deep acceptors' levels were checked, which were 0.06 and 0.13 eV deeper than measured."}}, "run_times": {"this_property": ["Our DFT code, r²SCAN single point, 2 runs (8 atoms): 6 s (75 k-points) and 8 s (192 k-points) on 4 vCPUs (AMD EPYC).", "Our DFT code, r²SCAN single point with band energies, 2 runs (8 atoms, 75 k-points): 6 s (bands at 3 k-points) and 9 s (bands at 59 k-points) on 4 vCPUs (AMD EPYC).", "Our DFT code, HSE06 single point with band energies (8 atoms, 75 k-points, bands at 1 k-point): 33 s on 16 vCPUs (AMD EPYC).", "Our DFT code, r²SCAN single point with band energies (8 atoms, 5×5×5 k-mesh, bands at 4 k-points): 6 s on 4 vCPUs (AMD EPYC).", "Our DFT code, r²SCAN DFPT Γ-point phonons, permittivity and Born charges with their ground state (8 atoms, 72 k-points, 6×6×6 k-mesh for the density and further k-points of its own for the field's response): 42 s on 16 vCPUs (AMD EPYC).", "pydefect, finite-size charge corrections, 10 runs: 2 to 3 s each on 4 vCPUs, summing to 24 s.", "Its runs, timed or not, include those on the perfect crystal, and the semilocal search for the defect's structures."]}}